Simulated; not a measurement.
{"formula": "Ac2(CN2)NCl", "space_group": "Cmmm", "property": "spin–orbit splittings at the band edges", "method": {"name": "r²SCAN with spin–orbit coupling", "program": "dft", "known_error": "In our tests on 11 semiconductors with no atom heavier than tellurium, r²SCAN's split-off energies were typically 5% under the measured ones (in Carrier and Wei, arXiv:cond-mat/0403409), while its gaps are usually too narrow, and its spin splittings have had only one test against measurement (Sakano et al., arXiv:1205.3005)."}, "notes": ["The bands, and so the gap, were made self-consistent with spin–orbit coupling, with no atom moved.", "The crystal has an inversion, which with time reversal keeps every level twofold, so no band's spins are split.", "Coordinates of k are in the reciprocal axes of the conventional cell.", "The remaining notes are on the crystal's structure and ground state.", "The gap in r²SCAN is typically 20 to 30% too narrow, by our tests."], "values": {"r²SCAN_gap_without_the_coupling_eV": 1.98, "r²SCAN_gap_with_the_coupling_eV": 1.96, "valence_top_at": "zone-boundary point k = (0, 0, 0.5)", "conduction_bottom_at": "zone-boundary point k = (0, 1, 0)", "valence_spin_splitting_meV": 0, "valence_spin_splitting_coefficient_α_eV_Å": 0, "conduction_spin_splitting_meV": 0, "conduction_spin_splitting_coefficient_α_eV_Å": 0}, "structure": {"cell": {"a": 9.962, "b": 13.746, "c": 4.101}, "sites": [["Ac", "4g", 0.2099, 0, 0], ["Ac", "4j", 0, 0.3592, 0.5], ["C", "4e", 0.25, 0.25, 0], ["N", "4h", 0.3436, 0, 0.5], ["N", "8p", 0.1744, 0.3205, 0], ["Cl", "4j", 0, 0.1219, 0.5]], "relaxed_in": "r²SCAN", "starting_structure": "a guess, made by putting other elements into another crystal's structure, and relaxing or resizing it with learned potentials"}, "ground_state": {"method": "r²SCAN", "program": "dft", "energy_above_hull_meV_per_atom": 0, "magnetic_order": "none"}, "notes_on_the_results": {"notes": ["Without the coupling, neither edge is a threefold level that lies clear of the other bands, so no split-off energy is given."]}, "run_times": {"this_property": ["r²SCAN+SOC single point with band energies (14 atoms, 40 k-points, with a search for the band edges over many further k-points): 3.9 min on 16 vCPUs (AMD EPYC)."]}}